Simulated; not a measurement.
{"formula": "Sr3AsP", "space_group": "P2_1/c", "property": "dielectric response", "method": {"name": "r²SCAN perturbation theory for the field, and r²SCAN+rVV10 finite displacements for the vibrations, at 0 K", "program": "dft", "known_error": "In our tests against measurements, in r²SCAN, electronic permittivities of main-group and closed-shell compounds were typically 4% too high (65 crystals), and static ones under 20 were 4% off (85, mostly measured at room temperature)."}, "notes": ["In our tests on crystals that have gaps under 1.5 eV and no Pb or Bi, the electronic permittivity was up to 40% off.", "The indices and the reflectance, at normal incidence, hold well below the gap and above the vibrations, and the polarisability is by Clausius and Mossotti's relation. A single permittivity is a mean over directions, and the single index and the reflectance follow from the mean electronic permittivity. The principal indices are listed lowest first, and the birefringence is their spread.", "Tensors have x along a and y in the plane of a and b, and a Born tensor is that of the atom at its site's listed position, with a row for each direction of the field. An element's sites are numbered in the structure's order.", "The listed frequencies are harmonic, at Γ and transverse, with each degenerate set given once. Stability away from Γ wasn't calculated."], "caution": "Some of these results are doubtful; see the notes after them.", "values": {"static_permittivity": 15.8, "electronic_permittivity": 7.43, "ionic_permittivity": 8.35, "refractive_index": 2.73, "principal_refractive_indices": [2.713, 2.724, 2.741], "birefringence": 0.028, "reflectance_below_the_gap": 0.215, "electronic_polarisability_Å3_per_formula_unit": 25.6, "static_permittivity_tensor": [[14.4, 0, 0.1], [0, 16.6, 0], [0.1, 0, 16.3]], "electronic_permittivity_tensor": [[7.42, 0, -0.01], [0, 7.51, 0], [-0.01, 0, 7.36]], "born_charges_e": [{"site": "Sr1", "mean": 2.01, "tensor": [[1.64, -0.18, -0.05], [-0.3, 2.26, -0.05], [-0.1, -0.16, 2.13]]}, {"site": "Sr2", "mean": 2.2, "tensor": [[2.72, -0.08, 0.12], [-0.08, 1.99, 0.25], [0.22, 0.43, 1.88]]}, {"site": "Sr3", "mean": 2.13, "tensor": [[2.18, -0.02, -0.05], [-0.03, 2.02, -0.42], [-0.07, -0.32, 2.19]]}, {"site": "As", "mean": -3.04, "tensor": [[-3.11, -0.03, 0.05], [-0.06, -2.89, 0.13], [0.05, 0.01, -3.13]]}, {"site": "P", "mean": -3.29, "tensor": [[-3.43, 0.01, -0.06], [0.01, -3.38, -0.02], [-0.1, -0.06, -3.06]]}], "infrared_active_frequencies_cm-1": [59, 66, 69, 75, 85, 94, 97, 107, 109, 113, 121, 123, 124, 130, 134, 135, 139, 142, 147, 150, 161, 169, 181, 206, 231, 241, 242], "permittivity_that_each_adds": [0.52, 0.02, 0.36, 0.05, 0.06, 0.13, 0.05, 0.34, 0.22, 0.02, 0.19, 0.21, 0.39, 0.8, 0.47, 0.31, 0.11, 0.0, 1.31, 0.0, 0.17, 0.26, 0.98, 0.51, 0.13, 0.08, 0.65], "other_optical_frequencies_cm-1": [56, 63, 65, 77, 78, 82, 82, 85, 95, 101, 103, 109, 114, 119, 123, 131, 131, 143, 144, 147, 149, 150, 156, 165, 175, 194, 216, 223, 257, 263], "highest_polar_longitudinal_frequency_cm-1": 280}, "structure": {"cell": {"a": 8.875, "b": 8.351, "c": 8.576, "beta": 98.25}, "sites": [["Sr", "4e", 0.0609, 0.009, 0.2241], ["Sr", "4e", 0.2775, 0.1129, 0.5882], ["Sr", "4e", 0.3754, 0.6969, 0.4965], ["As", "4e", 0.4166, 0.0727, 0.2639], ["P", "4e", 0.0557, 0.7196, 0.0117]], "relaxed_in": "r²SCAN+rVV10", "starting_structure": "a calculated one from the Alexandria database"}, "ground_state": {"method": "r²SCAN+rVV10", "program": "dft", "energy_above_hull_meV_per_atom": 30, "magnetic_order": "none"}, "notes_on_the_results": {"notes": ["The least direct gap is only 0.91 eV in r²SCAN+rVV10, whose gaps are usually too narrow, so the electronic permittivity and the figures that grow with it may be too large. In our tests r²SCAN's ε∞ was 7% above measurement in GaAs, but 29% in Cu₂O, whose band edge has d states.", "Of the 8.35 that the ions add to the mean permittivity, 1.31 comes from the vibration at 147 cm⁻¹ (kinetic energy 61% As and 32% Sr), 0.98 from that at 181 cm⁻¹ (76% P and 22% Sr) and 0.80 from that at 130 cm⁻¹ (60% Sr and 40% As). The lowest vibration that adds 0.1 or more is at 59 cm⁻¹ (81% Sr and 11% P), and adds 0.52. The polar vibrations' mean frequency, weighted by what each adds and taken over inverse squares, is 118 cm⁻¹.", "The lowest optical vibration's kinetic energy is 78% Sr and 22% As, and the highest one's 94% P.", "The structure's symmetry forbids piezoelectricity.", "The remaining notes are on the crystal's structure and ground state.", "At its size, the gap in r²SCAN+rVV10 is typically 20 to 40% too narrow, by our tests, and can be under half the real one."]}, "run_times": {"this_property": ["r²SCAN+rVV10 finite-difference Γ-point phonons with their ground state (20 atoms, 36 k-points): 6.0 min on 16 vCPUs (Intel Xeon).", "r²SCAN DFPT permittivity and Born charges with their ground state (20 atoms, 36 k-points, further k-points of its own for the field's response): 3.2 min on 16 vCPUs (AMD EPYC).", "Together these used 2.4 vCPU-hours."]}}